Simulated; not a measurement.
{"formula": "Ag2Hf(BO3)2", "space_group": "C2/m", "property": "refractive index and optical absorption", "method": {"name": "r²SCAN by independent particles, moved to HSE06's gap, without excitons, local fields, phonons or spin–orbit coupling", "program": "dft", "known_error": "In our tests on 54 crystals with direct gaps over 1.2 eV, it missed the refractive index measured below the gap by 3% on average, while Abbe numbers were about a quarter too high, and absorption near the edge was often only half the measured."}, "notes": ["The onsets share the error of HSE06's gap. In our tests on nine compounds of Cu with an early transition metal, HSE06 was usually too wide, by 0.3 eV on average, and in two such oxides of Ag it was within 0.25.", "The remaining notes are on the crystal's structure and ground state.", "r²SCAN puts Cu's and Ag's filled d levels too high, so such a compound's gap is typically 0.8 to 1.5 eV too narrow, and can close."], "structure": {"cell": {"a": 9.038, "b": 5.243, "c": 6.574, "beta": 123.99}, "sites": [["Ag", "4i", 0.1891, 0, 0.6345], ["Hf", "2a", 0, 0, 0], ["B", "4i", 0.4357, 0, 0.2233], ["O", "4i", 0.2727, 0, 0.1878], ["O", "8j", 0.0218, 0.2746, 0.2434]], "relaxed_in": "r²SCAN", "starting_structure": "a calculated one from the Alexandria database"}, "values": {"refractive_index_at_long_wavelengths": 1.91, "electronic_permittivity": 3.66, "refractive_index_at_589_nm": 1.95, "refractive_index_at_589_nm_by_polarisation": {"at 23° from c": 1.89, "along b": 1.96, "at 11° from a": 1.99}, "birefringence_at_long_wavelengths": 0.097, "birefringence_at_589_nm": 0.106, "abbe_number": 36, "onset_of_direct_absorption_at_1_per_μm_eV": 3.86, "onset_above_band_gap_eV": 0.91, "onset_of_direct_absorption_at_10_per_μm_eV": 5.42, "direct_absorption_at_589_nm_per_μm": 0, "efficiency_of_an_ideal_solar_cell_0.5_μm_thick_by_direct_absorption_percent": 0.5}, "ground_state": {"method": "r²SCAN", "program": "dft", "energy_above_hull_meV_per_atom": 41, "magnetic_order": "none"}, "notes_on_the_results": {"notes": ["Every transition is moved up by 1.15 eV, which makes the least direct gap 3.17 eV, as in HSE06. The band gap in HSE06 is 2.96 eV, and without phonons nothing is absorbed between the two.", "The transition across r²SCAN's least direct gap, at Γ, is forbidden or nearly so: its Kane energy 2|p|²/m is under 0.01 eV. The first transition at that point whose mean Kane energy is 1 eV or more lies 1.75 eV higher.", "Direct absorption that is under 1 per μm, but can still matter in a thick piece, begins at the least direct gap of 3.17 eV.", "Some polarisation reaches 1 per μm at 3.58 eV, and at 4.51 eV all of them do, a spread of 0.93 eV. The first polarisation lies at 13° from a and the last at 44° from c, 87° apart.", "Up to 10 eV, the mean ε₂, smoothed, has peaks of 3.9 at 7.3 eV and 4.3 at 9.1 eV.", "Sunlight (AM1.5G) offers 2.1 mA/cm² above the band gap of 2.96 eV, of which a film 500 nm thick on a mirror, with no reflection at its front, absorbs 0.2 by direct transitions. With only the radiative loss of a perfect absorber with that gap, a film's efficiency would be 0.5%."]}, "run_times": {"this_property": ["HSE06 single point with band energies (11 atoms, 75 k-points, bands at 6 k-points): 20 s on 16 vCPUs (AMD EPYC).", "r²SCAN single point with independent-particle optics, 2 runs (11 atoms, 135 k-points): 13 s (1 k-point for the optics, 21 empty bands) and 6.0 min (36 empty bands) on 4 vCPUs (AMD EPYC).", "Together these used 30 vCPU-minutes."]}}